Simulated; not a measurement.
{"fragment": "Ta(HN(CH3)2)(N(CH3)2)3(NH2)", "formula": "TaC8H27N5", "face": "ε-TaN(10-11)", "about": "Part of a network of reactions for the thermal atomic layer deposition of TaN on itself. The slab was cut from the crystal at rev-vdW-DF2's lattice (a = 5.210, c = 2.913 Å), and is 9.2 Å thick, with its lowest 58% of atoms held and N outermost. In rev-vdW-DF2 it had the lowest surface energy of 12 endings with the film's own formula, of 4 low-index faces that aren't polar, each in its smallest cell. In rev-vdW-DF2's tests of this slab with Cl, CO and an adatom, a finer k-mesh than the energies' moved an energy of adsorption by up to 0.02 eV (0.7%), a wider cell (where the site was the same) by 0.006 eV (0.3%), and more held layers by 0.03 eV (1.1%), where the percentages are of those energies' mean size. Vibrations are taken on a rigid slab, so by the reduced mass the stretch of a bond to one of its N, other than H's, can be a quarter or more too low. The film is taken to be this form of the crystal, though it may grow in another, or be amorphous.", "method": "Plane-wave PAW DFT. rev-vdW-DF2 made the structures and vibrations, from starts that learned potentials proposed, and r²SCAN+rVV10, optB88-vdW and RPBE are single points on those structures. optB88-vdW is close kin to rev-vdW-DF2, so their agreement shows little, and RPBE has no dispersion, so it binds large fragments too weakly. A star marks what is adsorbed. Each fragment is alone in its cell on a clean face, where a film that grows is crowded and rough. Energies are electronic, with no zero-point energy unless they say so. The slab is Ta84N84, with its lowest 98 atoms held, in a cell of 1.96 nm² by 27.5 Å, with a dipole correction. Its k-mesh is 2×2 shifted for structures and 2×2 shifted for energies, which are extrapolated from a Gaussian smearing of 0.2 eV. Each energy had a search for lower electronic states. rev-vdW-DF2's also tested for a magnet, and the other methods have spin only where it found one. Free molecules and solids were relaxed in rev-vdW-DF2 too, in cells and meshes of their own, and each method has one cutoff for them and the slab. Atoms count as bonded within 1.22 times the sum of their covalent radii plus 0.1 Å, and hollows of different stacking aren't told apart. Wavenumbers are with the slab held still, so by the reduced mass the stretch of a bond to one of its atoms is too low, by up to about half where that atom is much the lighter.", "search": "The learned potential PET-MAD relaxed 112 starts, which were made by docking it at random sites. It then tried 96 changes to the lowest. Another learned potential relaxed 144 more starts. DFT relaxed 2 of the proposed structures.", "known_errors": ["Against 9 binding energies of H, O and small molecules on Ru, Rh and Ir, derived from measurements, the mean absolute error was 0.33 eV (29% of the mean size) in rev-vdW-DF2, 0.49 (43%) in r²SCAN+rVV10, 0.33 (29%) in optB88-vdW and 0.29 (25%) in RPBE. In rev-vdW-DF2, all of them were too strong. RPBE's error is mostly that of NH₃ and two alkanes, which it binds too weakly or not at all. In rev-vdW-DF2, 7 differences between them of over 0.2 eV (0.61 on average) were 25% off, and 100% had the right sign. So rev-vdW-DF2 missed our pass mark (0.2 eV and 25%, with differences under 50% off and 85% right in sign). Trends between faces are barely tested. No measured case had a halogen, a precursor or a large ligand, or was on Mo or a compound.", "In all 26 whole reactions that were checked against tabulated enthalpies (of metal halides, carbonyls and RuO₄), all four methods put the way from the gaseous precursor to the film too far uphill, by a mean 1.6 to 1.9 eV a molecule (47% to 57% of the mean size). Their spread doesn't show this error, and how it's shared among the steps is unknown.", "A random 75 early fragments were searched again, about three times as hard and from another seed. In rev-vdW-DF2 that found a state over 0.1 eV lower (3% of a mean formation energy) in 6 of them, by at most 0.8 eV. The larger ones among them had had about 50 to 65 starts on PET-MAD, where later ones have 112."], "first_starts_that_became_something_else_on_PET-MAD": {"Ta(HN(CH3)2)(N(CH3)2)2(NH2)* + N(CH3)2*": 14, "Ta(N(CH3)2)3(NH2)* + HN(CH3)2*": 11, "Ta(N(CH3)2)2(NH2)* + HN(CH3)2* + N(CH3)2*": 8, "Ta(HN(CH3)2)(N(CH3)2)3* + NH2*": 5, "others": 1}, "run_times": ["a search for a fragment's poses with the learned potential PET-MAD (209 atoms): 2,466 s on 16 vCPUs (Intel Xeon).", "relaxations with a learned potential, and not DFT (209 atoms): 41 s on one shared H100.", "rev-vdW-DF2 relaxation of a slab, 3 runs (168 to 209 atoms): 202 to 9,809 s each on 16 vCPUs (AMD EPYC, Intel Xeon).", "a run of the DFT code that needed more memory (168 atoms): 312 s on 16 vCPUs (AMD EPYC).", "rev-vdW-DF2 single point on a slab, with a search for lower electronic states (168 atoms): 890 s on 32 vCPUs (AMD EPYC).", "r²SCAN+rVV10 single point on a slab, with a search for lower electronic states (168 atoms): 1,000 s on 16 vCPUs (Intel Xeon).", "optB88-vdW single point on a slab, with a search for lower electronic states (168 atoms): 496 s on 16 vCPUs (Intel Xeon).", "RPBE single point on a slab, with a search for lower electronic states (168 atoms): 431 s on 16 vCPUs (Intel Xeon).", "rev-vdW-DF2 single point on a slab, with a search for lower electronic states (168 atoms): 192 s on 16 vCPUs (AMD EPYC)."]}